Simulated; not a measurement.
{"formula": "BaPd2Ge", "space_group": "Pmmn", "property": "orbital make-up of the electronic states", "method": {"name": "r²SCAN, with Löwdin's projections of the states", "program": "our DFT code", "known_error": "In our tests on 61 crystals, our DFT code and VASP agreed within 0.05 eV on a centre and 1 point on a share nine times in ten, but another choice of orbitals often changes a share by 10 to 60% of itself, and typically moves a centre by 0.1 eV, or by 0.3 for an early metal's d and 0.7 for a metal's p."}, "notes": ["Our DFT code projects the states on free atoms' orbitals, made orthogonal by Löwdin's method, and our own script averages over energy, so counts and shares are approximate.", "A shell's centre is the mean energy of the middle 80% of its filled states, over all its element's atoms, and its marks are the means around their 10% and 90% points. Its count includes its share of the bonds, so a formally empty shell has one too.", "Energies are from the Fermi level, and states are counted down to −12 eV, or −17 for Ba 5p, Ge 4s and Ge 4p. A shell may have gaps between its marks, so its centre is a mean and needn't be a level. Weight in a distant band can pull a mark far out, and the centre too.", "Densities of states are of both spins, and are converged to about 5%, except beside narrow peaks and in dips. Those at the Fermi level are averaged over about 0.1 eV, so beside a steep edge they take in its tail.", "The rest of the states lies in shells that aren't named, such as most elements' outer s, or in no orbital, as between the atoms. Most metals' empty p shells aren't projected on, so their neighbours' counts and shares take in part of that weight.", "The empty d shell of Ba is projected on for the shares, and not for the counts.", "The d shell of Ba is wide enough to take in part of the neighbours' states, so its weight at the Fermi level can be too high.", "These states are calculated without spin–orbit coupling, which would split Ba 5p."], "values": {"filled_shells": {"Ba 5p": {"electrons_per_atom": 6.0, "centre_eV": -14.12, "lower_mark_eV": -14.3, "upper_mark_eV": -13.8}, "Pd 4d": {"electrons_per_atom": 9.4, "centre_eV": -3.32, "lower_mark_eV": -4.9, "upper_mark_eV": -2.0}, "Ge 4s": {"electrons_per_atom": 1.5, "centre_eV": -8.99, "lower_mark_eV": -9.8, "upper_mark_eV": -3.3}, "Ge 4p": {"electrons_per_atom": 3.2, "centre_eV": -3.09, "lower_mark_eV": -5.4, "upper_mark_eV": -0.6}}, "states_at_the_fermi_level_per_eV_per_atom": 0.38, "mean_states_per_eV_per_atom_in_ranges_from_the_fermi_level": {"−1.5 to 0 eV": 0.37, "−0.3 to 0 eV": 0.3, "0 to 0.3 eV": 0.58, "0 to 1.5 eV": 0.6}, "shares_at_the_fermi_level_percent": {"Ge 4p": 32, "Pd 4d": 29, "Ba 5d": 23, "Ge 4s": 2, "the rest": 14}, "states_at_the_fermi_level_per_eV_per_atom_of_its_element": {"Ba 5d": 0.35, "Pd 4d": 0.22, "Ge 4s": 0.038, "Ge 4p": 0.48}}, "structure": {"origin_choice": 2, "cell": {"a": 4.413, "b": 7.056, "c": 6.069}, "sites": [["Ba", "2a", 0.25, 0.25, 0.1335], ["Pd", "4e", 0.25, 0.0571, 0.6186], ["Ge", "2b", 0.25, 0.75, 0.3916]], "relaxed_in": "r²SCAN", "starting_structure": "a calculated one from the Alexandria database"}, "ground_state": {"method": "r²SCAN", "program": "our DFT code", "energy_above_hull_meV_per_atom": 23, "magnetic_order": "none"}, "notes_on_the_results": {"notes": ["Within 1.5 eV of the Fermi level the density of states, per eV and atom and averaged over about 0.1 eV, is highest (0.87) at +0.85 eV. Within 1.5 eV of the Fermi level it is lowest (0.26) at −0.30 eV."]}, "run_times": {"this_property": ["Our DFT code, r²SCAN single point with density of states, 2 runs (8 atoms, 240 k-points, 1,650-point k-mesh for the density of states): 24 to 28 s each on 16 vCPUs (AMD EPYC).", "Of these, the runs added for the analysis of the shells (methods run: r²SCAN) used 6.4 vCPU-minutes.", "Of these, the runs added for the analysis of the Fermi level (methods run: r²SCAN) used 7.5 vCPU-minutes.", "A calculation may also rest on runs that weren't added for it."]}}